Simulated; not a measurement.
{"formula": "Ba2SmUO6", "space_group": "I4/m", "property": "magnetic ground state among collinear orders", "method": {"name": "r²SCAN+U (U = 1 eV on uranium)", "program": "our DFT code", "known_error": "On oxides and halides of Ce and uranium we have tested it on only two measured magnets, which are too few to give its error."}, "notes": ["The moments are spins alone, and a site's is that within a sphere whose radius is about 0.4 of its atom's shortest bond.", "Sm is calculated as trivalent, with its 4f electrons held in the core, so their moment and levels are left out. Its PAW file is pslibrary's, regenerated with an added f projector that was set by agreement with VASP.", "Sm's empty 4f level may really lie below the conduction band, and narrow the gap.", "The moments on uranium are the spins alone, without the orbital moment, which opposes the spin and is usually as large or larger. The real moments on uranium, and their order, may be quite different, or they may vanish.", "The ground state's band edges weren't searched for again with spin–orbit coupling, so its gap with that may be too wide. VASP's runs for spin–orbit coupling didn't start from the ground state's filling of the orbitals, and with a U they may have ended in others.", "In our tests on UO₂, CeO₂ and CeF₃, the gap in r²SCAN+U was about 1 to 3 eV too narrow (against the measured gaps in Chen and Kaltsoyannis, J. Phys. Chem. C 126, 11426, 2022; Lukens et al., Chemical Science, 2023; and Itoh et al., Journal of Luminescence, 2009).", "With spin–orbit coupling a gap in r²SCAN+U is usually too narrow, so it needn't be nearer the real one than the gap without.", "The ground state's values with spin–orbit coupling are our DFT code's without it, plus the changes that VASP finds in r²SCAN+U, since our DFT code can't add it with our PAW files that hold 4f electrons in the core."], "caution": "Some of these results are doubtful; see the notes after them.", "values": {"magnetic_order_without_4f_moments": "antiferromagnetic", "kind_of_order_is_decided_in_this_method": false, "net_moment_without_4f_moments_μB_per_formula_unit": 0.0, "site_moments_without_4f_moments_μB": {"U": [0.9, -0.9]}, "with_spin_orbit": {"sizes_of_spin_moments_without_4f_moments_μB": {"U": 0.89}}, "without_it_on_the_same_k_points": {"sizes_of_spin_moments_without_4f_moments_μB": {"U": 0.92}}, "list_of_orders": [{"order": "the ground state's order (spins opposed in half of the U–U pairs at 6.17 Å and half at 6.24 Å)", "energy_meV_per_magnetic_atom": -0.5}, {"order": "spins opposed in none of the U–U pairs at 6.17 Å and all at 6.24 Å", "energy_meV_per_magnetic_atom": -0.1}, {"order": "spins opposed in all of the U–U pairs at 6.17 Å and half at 6.24 Å", "energy_meV_per_magnetic_atom": 0.0}, {"order": "parallel spins", "energy_meV_per_magnetic_atom": 0}]}, "structure": {"cell": {"a": 6.17, "c": 8.928}, "sites": [["Ba", "4d", 0, 0.5, 0.25], ["Sm", "2a", 0, 0, 0], ["U", "2b", 0, 0, 0.5], ["O", "4e", 0, 0, 0.2586], ["O", "8h", 0.2005, 0.3189, 0]], "relaxed_in": "r²SCAN+U (U = 1 eV on uranium)", "starting_structure": "a calculated one from the Alexandria database"}, "ground_state": {"method": "r²SCAN+U", "program": "our DFT code", "energy_above_hull_meV_per_atom": 0}, "notes_on_the_results": {"notes": ["The values with spin–orbit coupling rest on a further run, with no atom moved and the spins started along c. All the others leave it out. That run, and the one without it on the same k-points, are VASP's in r²SCAN+U, since our DFT code can't add it with our PAW files that hold 4f electrons in the core. VASP's hold them there too. A small change in an actinide's spin doesn't show that the coupling matters little.", "By their coarse meshes of k-points, the list's energies can be several meV off.", "The magnetic order is undecided, since the lowest states are too close to rank with confidence. One of them has a net moment of 1.0 μB per formula unit, and the values are for another. Spins are opposed in half of the U–U pairs at 6.17 Å and in half at 6.24 Å. The spins form alternating (101) layers, 5.1 Å apart. With its spins parallel, the net moment is 1.00 μB per formula unit, which counts the spin outside the spheres too.", "This is the lowest state found from five collinear starts. The list's distances and energies, per U, are from rougher runs with fewer k-points, on the structure relaxed from parallel spins. With the full k-points, and relaxed only where that promised a gain, this state lies 0.5 meV per U below parallel spins. Relaxing this order promised next to no gain, so its structure is the one to which the parallel start relaxed. The gap depends on the order: in r²SCAN+U and on the same k-points, another state, with a net moment of 1.0 μB per formula unit, has a gap that is 0.08 eV narrower. The list leaves out the state without moments, which lies at +859.", "The electrons with a U may settle in several states, and this is the lowest that a search found in this cell."]}}